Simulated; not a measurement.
{"formula": "NbV3Mo2", "space_group": "P4/mmm", "property": "relaxed structure and formation energy", "method": {"name": "r²SCAN", "program": "dft", "known_error": "On alloys and other crystals with few anions or none in our tests, it missed measured formation enthalpies by 0.05 eV per atom and volumes by 1.5% on average. Its competing phases and elements may have used any of our builds. Put on one zero, their energies agreed within 0.13 meV per atom in nine of ten, but about one magnetic run in fifty ended in another state."}, "notes": ["A learned potential took the relaxation's first steps, and DFT finished it. No distortion of lower symmetry was looked for, except any that an order of spins or orbitals brings, so the crystal may be unstable against one.", "The hull is built from a list of measured and predicted phases of these elements, in the same method. Most of those were relaxed by a learned potential and then loosely by DFT, which in a few left the potential's cell as it was.", "In our tests the cohesive energies of 22 transition metals missed by 0.4 eV per atom on average, and a compound carries its elements' errors in proportion.", "The states at the Fermi level are averaged over about 0.1 eV.", "A label such as V1 counts that element's sites, in the structure's order.", "The formation energy is relative to bcc Nb, bcc V and bcc Mo.", "Our list of phases has no other structure of this formula, so none was compared."], "values": {"formation_energy_eV_per_atom": -0.069, "energy_above_hull_meV_per_atom": 46, "cohesive_energy_eV_per_atom": 5.35, "band_gap_eV": 0.0, "states_at_fermi_level_per_eV_per_atom": 1.1, "unenhanced_sommerfeld_coefficient_mJ_per_K2_per_mol_of_atoms": 2.6, "density_g_per_cm3": 8.21, "volume_Å3_per_atom": 14.75, "magnetic_order": "none", "dimensions_of_bonding": 3, "is_polar": false, "nearest_neighbours_Å": {"V–Mo": 2.62, "Nb–V": 2.74}, "neighbours": {"Nb": "8 V at 2.74 Å, 4 Nb at 3.08 Å and 2 Mo at 3.13 Å", "V1": "8 Mo at 2.67 Å and 6 V (2 at 3.00 and 4 at 3.08 Å)", "V2": "4 Mo at 2.62 Å, 4 Nb at 2.74 Å and 6 V (1 at 3.00, 4 at 3.08 and 1 at 3.34 Å)", "Mo": "8 V (4 at 2.62 and 4 at 2.67 Å), 5 Mo at 3.08 Å and 1 Nb at 3.13 Å"}, "lowest_mixture_of_other_formulas": [{"formula": "VMo", "space_group": "Pm-3m", "share_of_atoms": 0.5, "formation_energy_eV_per_atom": -0.13, "structure_is_from": "OQMD"}, {"formula": "Nb2V3Mo", "space_group": "R-3m", "share_of_atoms": 0.5, "formation_energy_eV_per_atom": -0.1, "structure_is_from": "Alexandria"}], "energy_above_that_mixture_meV_per_atom": 46}, "structure": {"cell": {"a": 3.077, "c": 9.343}, "sites": [["Nb", "1a", 0, 0, 0], ["V", "1d", 0.5, 0.5, 0.5], ["V", "2h", 0.5, 0.5, 0.1785], ["Mo", "2g", 0, 0, 0.3351]], "relaxed_in": "r²SCAN", "before_relaxation": {"source": "a calculated one from the Alexandria database", "space_group": "P4/mmm", "cell": {"a": 3.095, "c": 9.387}, "sites": [["Nb", "1a", 0, 0, 0], ["V", "1d", 0.5, 0.5, 0.5], ["V", "2h", 0.5, 0.5, 0.1777], ["Mo", "2g", 0, 0, 0.3352]]}}, "notes_on_the_results": {"notes": ["No lower state came from starting with parallel or opposed spins. The first, coarse run had moments, which died in the relaxation."]}, "run_times": {"relaxation_and_ground_state": ["The learned potential PET-OMat, first guess at the structure, which DFT may not use (6 atoms): 10 s on 4 vCPUs (AMD EPYC).", "r²SCAN single point, 19 runs: from 6 s (6 atoms, 384 k-points, light settings) to 29 s (12 atoms, 200 k-points, spin-polarised, light settings) on 4 vCPUs, summing to 4.6 min.", "r²SCAN relaxation, 3 runs (6 atoms, 4 steps): from 8 s (972 k-points) to 11 s (432 k-points, spin-polarised) on 16 vCPUs (AMD EPYC), summing to 28 s.", "r²SCAN single point with band energies (6 atoms, 486 k-points, bands at 234 k-points): 13 s on 4 vCPUs (AMD EPYC).", "Together these used 27 vCPU-minutes."]}}